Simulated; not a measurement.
{"formula": "Ag2AlSnS4", "space_group": "I-4", "property": "magnetic ground state among collinear orders", "method": {"name": "r²SCAN", "program": "dft", "known_error": "On metals with no moment on V to Ni or in an f shell in our tests, it told rightly whether a magnet has a net moment or is an antiferromagnet in 4 of 7, gave moments to 7 of 18 that have no magnetic order, and made weak magnets' moments several times too large. Its competing phases and elements may have used any of our builds. Put on one zero, their energies agreed within 0.13 meV per atom in nine of ten, but about one magnetic run in fifty ended in another state."}, "notes": ["The moments are spins alone, and a site's is that within a sphere whose radius is about 0.4 of its atom's shortest bond.", "The values with spin–orbit coupling rest on a further run, with no atom moved and the spins started along c. All the others leave it out.", "The polarisation is averaged over about 0.1 eV."], "caution": "Some of these results are doubtful; see the notes after them.", "values": {"magnetic_order": "ferromagnetic", "kind_of_order_is_decided_in_this_method": false, "net_moment_μB_per_formula_unit": 0.94, "magnetisation_T": 0.057, "site_moments_μB": {"Sn": 0.14, "S": 0.12}, "with_spin_orbit": {"net_spin_moment_μB_per_formula_unit": 0.98}, "without_it_on_the_same_k_points": {"net_spin_moment_μB_per_formula_unit": 0.98}, "list_of_orders": [{"order": "parallel spins", "energy_meV_per_magnetic_atom": 0}, {"order": "no moments", "energy_meV_per_magnetic_atom": 8.8}]}, "structure": {"cell": {"a": 5.819, "c": 11.239}, "sites": [["Ag", "2a", 0, 0, 0], ["Ag", "2c", 0, 0.5, 0.25], ["Al", "2b", 0, 0, 0.5], ["Sn", "2d", 0, 0.5, 0.75], ["S", "8g", 0.2233, 0.2317, 0.3867]], "relaxed_in": "r²SCAN", "starting_structure": "a calculated one from the Alexandria database"}, "ground_state": {"method": "r²SCAN", "program": "dft", "energy_above_hull_meV_per_atom": 99}, "notes_on_the_results": {"notes": ["By their coarse meshes of k-points, the list's energies can be several meV off.", "In a separate calculation of its elastic constants at 0 K, a strain lowered the structure's energy, so it came out mechanically unstable. These values are for it undistorted.", "The magnetic order is undecided, since a rougher run with opposed spins, which are slight within the atomic spheres, ended near or below parallel spins and wasn't followed up. The values are for the lowest of the other states. DFT often gives a metal weak moments that the real one lacks, so this one's may not be real.", "No state is clearly lower than this one, of those found from four collinear starts. The list's distances and energies, per Sn or S atom, are from rougher runs with fewer k-points, on the structure relaxed from parallel spins. With the two compared states relaxed and with the full k-points, the best other state lies 8.6 meV per Sn or S atom higher. One rougher run, whose opposed spins are slight within the atomic spheres, ended 0.2 meV per Sn or S atom below parallel spins, and isn't counted among the other states. So parallel spins may lead by less or not at all.", "The majority spin has a gap of 1.59 eV, with the Fermi level within 0.05 eV of its lower edge."]}}